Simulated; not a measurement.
{"formula": "Nb2VRu", "space_group": "P4/mmm", "property": "Mössbauer parameters", "of": {"nucleus": "99Ru"}, "method": {"name": "r²SCAN", "program": "dft", "known_error": "In our tests its isomer shifts missed 11 measured ones by 0.06 mm/s on average, of a range of 1.9."}, "notes": ["The parameters are for atoms at rest. Velocities are for the γ ray of 89.4 keV. The coupling is eQVzz, for the excited level's tabulated quadrupole moment Q of +231 mb (Stone, IAEA, INDC(NDS)-0833, 2021).", "The isomer shift is against Ru metal, from the density at the nucleus by a straight line that is fitted to the measured shifts of 11 sites. Four of those are complex ions, which we calculated in salts of our own choice. We haven't compared this nucleus's calculated couplings with measured ones."], "structure": {"cell": {"a": 4.458, "c": 3.144}, "sites": [["Nb", "2e", 0, 0.5, 0.5], ["V", "1a", 0, 0, 0], ["Ru", "1c", 0.5, 0.5, 0]], "relaxed_in": "r²SCAN", "starting_structure": "a calculated one from the Alexandria database"}, "values": {"sites": {"Ru": {"isomer_shift_mm_per_s": 0.16, "quadrupole_coupling_mm_per_s": 0.52, "Vzz_1e21_V_per_m2": 6.65, "asymmetry": 0, "Vzz_axis": "along c"}}}, "ground_state": {"method": "r²SCAN", "program": "dft", "energy_above_hull_meV_per_atom": 27, "magnetic_order": "none"}, "notes_on_the_results": {"notes": ["By Löwdin's projections, Ru's d orbitals hold 7.27 electrons, and dxy + dx²−y² − (dxz + dyz)/2 − dz² is +0.03, with z along the axis of Vzz. These counts move charge from anions to cations, so they compare only between sites with like neighbours, and to about 0.03 electron. A positive imbalance makes Vzz more positive, but uneven p orbitals, which aren't counted, often outweigh it."]}, "run_times": {"this_property": ["r²SCAN single point with electric field gradients (4 atoms, 15,552 k-points): 17 s on 16 vCPUs (Intel Xeon).", "r²SCAN single point with electric field gradients (4 atoms, 5,832 k-points): 27 s on 4 vCPUs (AMD EPYC).", "r²SCAN single point (4 atoms, 3,456 k-points): 19 s on 4 vCPUs (AMD EPYC).", "Together these used 7.6 vCPU-minutes."]}}